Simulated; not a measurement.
{"what": "The least recoil energy that knocks Ti off a surface, as in sputtering and in the ion step of plasma atomic layer etching", "surface": "bare TiN(100), then modified (N replaced by O: 6 in the cell, or 8.4 per nm²)", "kick": "It's given to the Ti atom, along the outward normal.", "series": "Other records change the material, its ending, the modifier, its coverage, the kicked atoms or the angle.", "method": "Born–Oppenheimer molecular dynamics in plane-wave PAW DFT, with r²SCAN in VASP, a cutoff of 400 eV and no dipole correction. It has a shifted 2×2 mesh, Gaussian smearing of 0.2 eV, whose free energy it follows, and the PAW files N, O and Ti_pv.", "search": "The kicked atoms are given one common velocity, and the rest start still, at 0 K. Velocity Verlet moves them on VASP's forces, with no thermostat and a time step that keeps each move under about 0.1 Å. As bonds stretch, the electrons are solved again from spin-polarised starts, and a lower state is taken. A trial near the threshold then goes back to about where that state became the lower. The energy that it still gains is added to the outward motion of the kicked atoms and their ligands. A trial ends once the leading atom has turned back, or has come clear, with whatever it carries, by 2.5 Å more than the covalent radii's sum and at least 4 Å, or by 0.8 Å less once it's over the whole slab and pulled by under 0.2 eV/Å. One that does neither in 1.6 ps or 700 steps, or that nears the slab's next image, counts as not leaving. One that is clear counts as leaving if it has energy to spare. That is its kinetic energy along the normal, less the binding that remains and the numerical drift of the total energy, of which a hot molecule, or one with atoms that weren't kicked, is charged only its rise's share. The binding comes from the slab and the fragment calculated apart, each neutral and as it stands. Kicks are tried until one that takes it off and one that doesn't lie within 6%. That assumes that a stronger kick never does less, which can fail where the atom runs into others or can take them with it. Where that seemed likely, a weaker kick was tried too.", "limits": "This is one site and one direction, and counts only the first flight. What leaves is taken to be neutral, and the electrons stay in their lowest state that was found. Their total spin is free to change, which a real flight may be too quick for, and would then cost more. There are no vibrations, which would spread the threshold, and no spin–orbit coupling, which would lower it for a heavy open-shell atom. It isn't the ion energy at which sputtering begins, since an ion passes on only part of its energy, and that has to be turned outwards.", "check_against_measurements": "Three thresholds in r²SCAN were checked against electron-beam damage. A threshold's largest part is the energy to free an atom, which was checked by 24 elements' cohesive energies, without zero-point or spin–orbit terms. In r²SCAN those are a mean of 0.36 eV (6%) off, and the differences between elements 0.51 eV (25%), of which 94% have the right sign. The three thresholds meet the marks that were set beforehand, and those differences miss theirs, of 20%. Neither check has a surface of this sort, so it's unchecked.", "slab": "Ti₃₂N₂₆O₆, over 71 Å². The slab was cut from the bulk crystal, with 4 atomic layers. The lowest 2 are held at the bulk's places. The modified layer is the lowest, in r²SCAN+rVV10 in our DFT code, of those that learned potentials proposed after 9,242 trial structures. A plasma leaves a layer that is less ordered, and often thicker. Its lattice is r²SCAN+rVV10's, from our DFT code. Its free atoms were relaxed in r²SCAN in VASP, to a largest force of 0.04 eV/Å.", "threshold_in_r²SCAN": {"eV": 6.6, "between_eV": [6.561, 6.922], "found": "where the spare energy vanishes, by interpolation", "the_Ti_leaves_just_above_it_as": "Ti", "ratio_to_the_frozen_removal_energy": 0.95}, "the_kicked_atoms": {"about": "In r²SCAN, before the kick. Bonds are judged by distance, up to 1.25 times the covalent radii's sum, but none is counted between a compound's cations, and only one for an H on a non-metal. Bader's charges scatter by about 0.1 e between like atoms.", "kicked_mass_Da": 47.9, "depth_of_the_Ti_under_the_highest_atom_Å": 0.36, "bonds_to_the_rest_Å": {"Ti–N": [2.01, 2.02], "Ti–O": [2.12, 2.12, 2.24]}, "Bader_charges_e": {"the_kicked_Ti": 1.64, "mean_of_the_atoms_that_hold_it": {"N": -1.81, "O": -1.44}}}, "frozen_removal_energy": {"about": "The energy to take the kicked atoms far away with every atom frozen, theirs and the slab's, as single points on the r²SCAN structure. The slab and the free atoms are each neutral, and each the lowest that a few starting spins led to. The other methods start from r²SCAN's electronic states, and only rVV10 has long-range dispersion. Nothing relaxes, so it's more than a desorption energy.", "eV": {"r²SCAN": 6.93, "r²SCAN+rVV10": 7.26, "PBEsol": 8.44, "RPBE": 6.5}, "the_methods": "agree that it costs energy", "spread_eV": 1.94, "spread_%_of_r²SCAN's": 27.9, "moments_in_r²SCAN_μB": {"free Ti": 4, "the slab that is left": 0.0}, "note": "That is r²SCAN's lowest state of the free atom, but the real one's has 2 unpaired electrons, by ASE's table."}, "trials_in_r²SCAN": [{"kick_eV": 6.561, "outcome": "Ti comes clear, but would fall back", "after_fs": 198, "steps_calculated": 80, "highest_rise_Å": 4.39, "kinetic_energy_along_the_normal_eV": 0.27, "binding_that_remains_eV": 0.17, "spare_eV": -0.04, "gained_by_changes_of_spin_state_eV": 0.01, "drift_of_the_total_energy_%_of_the_kick": 2.2}, {"kick_eV": 6.922, "outcome": "Ti leaves", "after_fs": 165, "steps_calculated": 69, "highest_rise_Å": 4.35, "kinetic_energy_along_the_normal_eV": 0.52, "binding_that_remains_eV": 0.17, "spare_eV": 0.36, "gained_by_changes_of_spin_state_eV": 0.01, "drift_of_the_total_energy_%_of_the_kick": -0.2}, {"kick_eV": 10.01, "outcome": "Ti leaves", "after_fs": 99, "steps_calculated": 51, "highest_rise_Å": 4.55, "kinetic_energy_along_the_normal_eV": 3.45, "binding_that_remains_eV": 0.17, "spare_eV": 3.26, "gained_by_changes_of_spin_state_eV": 0.26, "drift_of_the_total_energy_%_of_the_kick": 0.2}], "the_slowest_flight_that_left": {"about": "In r²SCAN, after the kick of 6.922 eV. The rise, the kinetic energy and the pull are along the normal, for the centre of mass of the kicked atoms with any ligands that hung on them, less any that have broken away. Their moment is that within the PAW spheres, which hold only part of it.", "columns": ["fs", "rise_Å", "kinetic_energy_eV", "the_cell's_potential_energy_eV", "pull_back_eV_per_Å", "moment_μB"], "rows": [[10.02, 0.52, 6.07, 0.84, 2.1, 0.94], [21.41, 1.05, 4.88, 1.98, 2.49, 1.54], [34.43, 1.58, 3.45, 3.24, 2.65, 1.89], [47.39, 2.02, 2.41, 4.18, 2.05, 2.13], [67.04, 2.57, 1.52, 5.05, 1.18, 2.34], [86.69, 3.01, 1.11, 5.58, 0.7, 2.39], [111.95, 3.51, 0.8, 5.73, 0.56, 2.44], [142.83, 4.02, 0.6, 5.9, 0.24, 2.49]], "hardest_pull_eV_per_Å": 2.78, "at_a_rise_of_Å": 1.41, "as_Ti_comes_clear": {"angle_from_the_normal_deg": 21, "kinetic_energy_of_its_sideways_motion_eV": 0.08, "kinetic_energy_of_the_slab_eV": 0.28, "largest_move_of_an_atom_of_the_slab_Å": 0.28}}, "least_energy_of_a_particle_that_could_give_the_kick": {"about": "By the kinematics of one elastic head-on collision, from the r²SCAN threshold. They hold only for one direct hit from behind the atom, as by an electron that has crossed a thin foil, and aren't thresholds for a plasma's ions.", "an_ion_eV": {"He": 23.2, "Ne": 7.91, "Ar": 6.65, "Kr": 7.13, "Xe": 8.42}, "an_electron_keV": 128.0}, "tests_of_the_method": {"The frozen removal energy in r²SCAN on a shifted 4×4 mesh": {"eV": 6.89, "difference_eV": -0.04, "difference_%": -0.6}}, "structure": {"about": "In Å, with atoms counted from 0.", "cell": [[8.449, 0.0, 0.0], [0.0, 8.449, 0.0], [0.0, 0.0, 20.6]], "symbols": ["Ti", "Ti", "Ti", "Ti", "Ti", "Ti", "Ti", "Ti", "N", "N", "N", "N", "N", "N", "N", "N", "Ti", "Ti", "Ti", "Ti", "Ti", "Ti", "Ti", "Ti", "N", "N", "N", "N", "N", "N", "N", "N", "Ti", "Ti", "Ti", "Ti", "N", "N", "N", "N", "Ti", "Ti", "Ti", "Ti", "O", "O", "N", "O", "Ti", "Ti", "Ti", "Ti", "N", "N", "N", "N", "Ti", "Ti", "Ti", "Ti", "O", "O", "N", "O"], "positions": [[2.112, 4.224, 2.0], [4.224, 6.336, 2.0], [2.112, 0.0, 2.0], [4.224, 2.112, 2.0], [6.336, 4.224, 2.0], [0.0, 6.336, 2.0], [6.336, 0.0, 2.0], [0.0, 2.112, 2.0], [4.224, 4.224, 2.0], [6.336, 6.336, 2.0], [4.224, 0.0, 2.0], [6.336, 2.112, 2.0], [0.0, 4.224, 2.0], [2.112, 6.336, 2.0], [0.0, 0.0, 2.0], [2.112, 2.112, 2.0], [4.224, 4.224, 4.112], [6.336, 6.336, 4.112], [4.224, 0.0, 4.112], [6.336, 2.112, 4.112], [0.0, 4.224, 4.112], [2.112, 6.336, 4.112], [0.0, 0.0, 4.112], [2.112, 2.112, 4.112], [6.336, 4.224, 4.112], [0.0, 6.336, 4.112], [6.336, 0.0, 4.112], [0.0, 2.112, 4.112], [2.112, 4.224, 4.112], [4.224, 6.336, 4.112], [2.112, 0.0, 4.112], [4.224, 2.112, 4.112], [6.337, 4.224, 6.366], [0.0, 6.336, 6.217], [6.336, 0.0, 6.148], [0.0, 2.112, 6.217], [0.017, 4.224, 6.263], [2.112, 6.321, 6.262], [-0.017, 0.0, 6.263], [2.112, 2.128, 6.262], [-0.127, 4.224, 8.266], [2.112, 6.465, 8.265], [0.127, 0.0, 8.266], [2.112, 1.983, 8.266], [4.224, 2.112, 8.45], [2.112, 4.224, 8.381], [2.112, 0.0, 8.631], [4.224, 6.336, 8.45], [10.561, 0.0, 6.366], [4.224, 2.112, 6.217], [10.561, -4.224, 6.148], [4.224, -2.112, 6.217], [4.241, 0.0, 6.263], [6.336, 2.096, 6.262], [4.208, -4.224, 6.263], [6.336, -2.097, 6.262], [4.097, 0.0, 8.266], [6.337, 2.24, 8.265], [4.352, -4.225, 8.266], [6.336, -2.241, 8.266], [8.449, -2.112, 8.45], [6.337, 0.0, 8.381], [6.337, -4.225, 8.631], [8.449, 2.112, 8.45]], "held_atoms": [0, 1, 2, 3, 4, 5, 6, 7, 8, 9, 10, 11, 12, 13, 14, 15, 16, 17, 18, 19, 20, 21, 22, 23, 24, 25, 26, 27, 28, 29, 30, 31], "kicked_atoms": [40], "direction_of_the_kick": [0, 0, 1], "moves_of_over_0.2_Å_by_the_end_of_the_trial_at_6.922_eV": {"Ti 40": [-0.52, 0.04, 4.35], "N 62": [-0.11, 0.0, -0.25]}}, "run_times": ["r²SCAN relaxation in VASP (64 atoms): 775 s on 32 vCPUs (AMD EPYC).", "single point in VASP (r²SCAN), 7 runs (63 to 64 atoms): 137 to 933 s each on 32 vCPUs (AMD EPYC, Intel Xeon).", "single points of a free atom or molecule in VASP, in several spin states (r²SCAN) (1 atoms): 1,972 s on 16 vCPUs (AMD EPYC).", "a leg of a r²SCAN trajectory in VASP, 11 runs (64 atoms): 1,848 to 5,614 s each on 32 vCPUs (AMD EPYC, Intel Xeon).", "single points in VASP (r²SCAN, r²SCAN+rVV10, PBEsol, RPBE), 2 runs (63 to 64 atoms): 213 to 288 s each on 32 vCPUs (AMD EPYC, Intel Xeon).", "single points of a free atom or molecule in VASP, in several spin states (r²SCAN, r²SCAN+rVV10, PBEsol, RPBE) (1 atoms): 1,097 s on 16 vCPUs (AMD EPYC).", "r²SCAN single point in VASP, with Bader's charges by critic2 (64 atoms): 152 s on 32 vCPUs (AMD EPYC)."]}